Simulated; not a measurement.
{"formula": "CuZn15", "space_group": "P-6m2", "property": "plasma frequency and Fermi velocity", "method": {"name": "r²SCAN", "program": "The DFT code and BoltzTraP2 26.3.1", "known_error": "In our tests on 28 metals, its plasma frequencies missed the measured ones by 13% in the median and were mostly too high, most of all in the magnets Fe and FeSn, at 1.7 and 2.6 times the measured."}, "notes": ["BoltzTraP2 interpolated the bands from 3472 irreducible k-points. The sums over the Fermi surface are at 300 K, without spin–orbit coupling. The plasma frequency is Drude's, unscreened. All electrons are taken to have one mean free path λ, which isn't calculated. Correlations that make electrons heavier are left out."], "values": {"plasma_frequency_eV": 7.3, "rms_fermi_velocity_1e5_m_per_s": 12.6, "resistivity_times_mean_free_path_1e-16_ohm_m2": 12.6, "lowest_plasma_frequency_eV": 6.9, "highest_plasma_frequency_eV": 8.03, "resistivity_times_mean_free_path_along_best_axis_1e-16_ohm_m2": 10.5, "resistivity_times_mean_free_path_along_worst_axis_1e-16_ohm_m2": 14.1}, "structure": {"cell": {"a": 5.416, "c": 8.68}, "sites": [["Cu", "1a", 0, 0, 0], ["Zn", "1b", 0, 0, 0.5], ["Zn", "2h", "1/3", "2/3", 0.2515], ["Zn", "3j", 0.4992, 0.5008, 0], ["Zn", "3k", 0.501, 0.499, 0.5], ["Zn", "6n", 0.8349, 0.1651, 0.2459]], "relaxed_in": "r²SCAN", "starting_structure": "a calculated one from the Alexandria database"}, "ground_state": {"method": "r²SCAN", "program": "dft", "energy_above_hull_meV_per_atom": 6, "magnetic_order": "none"}, "notes_on_the_results": {"notes": ["The plasma frequency is 6.90 eV in the ab plane and 8.03 along c, with a root mean square of 7.30. On their own k-mesh, these sums have 0.18 states per eV and atom at the Fermi level.", "The resistivity times λ is 14.1 × 10⁻¹⁶ Ω m² in the ab plane and 10.5 along c, with a harmonic mean of 12.6."]}, "run_times": {"this_property": ["r²SCAN single point with band energies, 13 runs (16 atoms, 320 k-points): from 12 s (bands at 48 k-points) to 1.7 min (bands at 1,254 k-points) on 16 vCPUs (AMD EPYC), summing to 11 min.", "BoltzTraP2, band interpolation and Boltzmann transport, 5 runs (16 atoms, 11 bands): from 15 s (48 irreducible k-points) to 37 s (1,254 irreducible k-points) on 4 vCPUs (AMD EPYC), summing to 1.8 min.", "BoltzTraP2, band interpolation and Boltzmann transport (16 atoms, 11 bands, 3,472 irreducible k-points): 79 s on 32 vCPUs (AMD EPYC).", "Together these used 3.8 vCPU-hours."]}}